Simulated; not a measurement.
{"formula": "ScCoCuSi2", "space_group": "I-4m2", "property": "magnetic moments under pressure", "method": {"name": "r²SCAN, from cells of slightly less and more volume with the shape and atoms relaxed, at 0 K", "program": "dft", "known_error": "In our tests of r²SCAN on three strongly magnetic metals, the net moment's fall with pressure was within 12% of the measured one in two of them, but three times too small in YFe₂, and in 29 crystals whose d ln m/d ln V was 1 or more, another meta-GGA found no magnetic order in half, and typically differed by a factor of two in the rest."}, "notes": ["The remaining notes are on the crystal's structure and ground state.", "r²SCAN puts the magnetic metals Cr, Fe and Co too low in energy beside many of their compounds, so one that has been made can seem unstable, most of all where that element is among its competing phases.", "r²SCAN can give a metal moments that are too large, or that the real one lacks, and can choose the wrong order."], "structure": {"cell": {"a": 3.778, "c": 9.868}, "sites": [["Sc", "2a", 0, 0, 0], ["Co", "2c", 0, 0.5, 0.25], ["Cu", "2d", 0, 0.5, 0.75], ["Si", "4e", 0, 0, 0.3829]], "relaxed_in": "r²SCAN", "starting_structure": "a calculated one from the Alexandria database"}, "values": {"log_moment_slope_with_log_volume": 1.16, "hydrostatic_bulk_modulus_GPa": 139}, "ground_state": {"method": "r²SCAN", "program": "dft", "energy_above_hull_meV_per_atom": 60, "magnetic_order": "ferromagnetic"}, "notes_on_the_results": {"notes": ["With 2% less and more volume (steps of 0.02 in ln V), and the shape and atoms relaxed, in the same magnetic order, the pressure changes by +2.90 and −2.66 GPa, which is a bulk modulus of 139 GPa. Each 1% of volume changes a by 0.38% and c by 0.23%.", "The integral of the spin density's size, which is 0.32 μB per atom, changes by −2.33% when squeezed and by +2.31% when stretched, so d ln m/d ln V is 1.16. The net moment changes by −0.026 and +0.025 μB per formula unit."]}, "run_times": {"this_property": ["r²SCAN relaxation in a fixed cell, 5 runs (5 atoms, 1,600 k-points, spin-polarised): from 13 s (3 steps) to 27 s (2 steps) on 16 vCPUs, summing to 90 s."]}}